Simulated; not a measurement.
{"formula": "EuPaO4", "space_group": "R-3m", "property": "effective masses", "method": {"name": "r²SCAN without spin–orbit coupling or phonons, as the bare bands' conductivity masses, averaged over each edge's carriers at 300 K", "program": "The DFT code and BoltzTraP2 26.3.1"}, "notes": ["A carrier's mass is the harmonic mean over directions.", "The distance to the next band is the least at one k-point, among the states within 0.1 eV of the edge.", "A density-of-states mass is that of one band with both spins which would hold as many carriers.", "The moments are held in their order, which a real crystal may have lost at 300 K. Another order, even of nearly the same energy, can halve or double a heavy mass.", "Values are capped at 50 mₑ. A heavier mass is only rough, and the interpolation's noise can make it far too light.", "In reality an actinide's 5f bands are much changed by spin–orbit coupling and by correlation, which are left out, so the figures for any edge that is made of them are only a rough guide.", "Coordinates of k are in the reciprocal axes of the conventional cell.", "The remaining notes are on the crystal's structure and ground state.", "Few compounds of Pa have been made, so a missing competing phase is likelier than usual.", "r²SCAN puts Eu's filled 4f levels too high, which narrows the gap of a compound of divalent Eu or closes it, and its volume can be 5% too small. It also binds trivalent Eu too weakly, by about 0.6 eV for each Eu atom beyond its usual error, in our test against measurement.", "Beside the open 4f shell of trivalent Ce, Eu or Yb, the gap in r²SCAN usually opens at the 4f levels, and was 4 to 8 times too narrow in our tests on five oxides.", "With spin–orbit coupling a gap in r²SCAN is usually too narrow, so it needn't be nearer the real one than the gap without.", "r²SCAN can choose the wrong magnetic order, or give one to a crystal that really has none."], "caution": "Some of these results are doubtful; see the notes after them.", "values": {"electron_mass_mₑ": 8.7, "electron_masses_by_direction_mₑ": {"in the ab plane": 9.4, "along c": 7.5}, "electron_density_of_states_mass_mₑ": 5.1, "effective_density_of_conduction_states_at_300_K_per_cm3": 2.9e+20, "conduction_bottom_at": "zone-boundary point k = (0, 0, 1.5)", "distance_to_the_next_conduction_band_of_its_spin_eV": 2.61, "distance_to_the_conduction_bottom_of_the_other_spin_eV": 2.35, "hole_mass_mₑ": 8.2, "hole_masses_by_direction_mₑ": {"in the ab plane": 5.7, "along c": "over 50"}, "hole_density_of_states_mass_mₑ": 9.5, "effective_density_of_valence_states_at_300_K_per_cm3": 7.3e+20, "valence_top_at": "Γ", "distance_to_the_next_valence_band_of_its_spin_eV": 0.0, "distance_to_the_valence_top_of_the_other_spin_eV": 0.75}, "structure": {"cell": {"a": 3.881, "c": 18.42}, "sites": [["Eu", "3a", 0, 0, 0], ["Pa", "3b", 0, 0, 0.5], ["O", "6c", 0, 0, 0.1319], ["O", "6c", 0, 0, 0.3824]], "relaxed_in": "r²SCAN", "starting_structure": "a calculated one from the Alexandria database"}, "ground_state": {"method": "r²SCAN", "program": "dft", "energy_above_hull_meV_per_atom": 0, "magnetic_order": "ferromagnetic", "kind_of_order_is_decided_in_this_method": false}, "notes_on_the_results": {"notes": ["Holes, whose edge lies at Γ: 5.74 mₑ in the ab plane and 55 along c, with a harmonic mean of 8.18. Their density-of-states mass, that of one band with both spins which would hold as many carriers as all their valleys do, is 9.47 mₑ. Two bands of one spin meet at the edge, to within 5 meV. The other spin's edge lies about 0.75 eV lower.", "HSE06 puts the valence top near k = (0.33, 0, 1.33), so the holes' masses may differ from these.", "The gap of these bands, 0.69 eV, is well under HSE06's, 3.78, so their edges may be other states than the real ones, or have other shapes.", "The remaining notes are on the crystal's structure and ground state.", "Its Eu has a moment of about 6 μB, which marks it as trivalent, or nearly so. The real trivalent ion has no moment in its ground state, since its orbital moment, which is left out here, cancels its spin. r²SCAN also puts its one empty majority-spin 4f level at or just above the Fermi level, which closes any real gap or makes it far too narrow.", "The magnetic order is undecided, since the lowest states are too close to rank with confidence.", "The gap depends on the order: in r²SCAN and on the same k-points, another state, with opposed spins and no net moment, has a gap that is 0.20 eV wider."], "on_the_method": {"known_error": "We have no test on magnets or on bands as narrow as its electrons' and holes', whose masses depend strongly on the functional, and whose real carriers often hop as small polarons."}}, "run_times": {"this_property": ["r²SCAN single point with band energies, 2 runs (6 atoms, 512 k-points, spin-polarised): 10 s (bands at 98 k-points) and 21 s (bands at 113 k-points) on 4 vCPUs.", "r²SCAN single point with band energies, 2 runs (6 atoms, 512 k-points, bands at 320 k-points, spin-polarised): 7 to 8 s each on 16 vCPUs (AMD EPYC).", "BoltzTraP2, band interpolation and Boltzmann transport (6 atoms, 4 bands, 179 irreducible k-points): 6 s on 4 vCPUs (Intel Xeon).", "Together these used 6.5 vCPU-minutes."]}}